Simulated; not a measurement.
{"formula": "Ti2InC", "space_group": "P6_3/mmc", "property": "the optical frequencies, with the atoms that move in each", "method": {"name": "lattice dynamics at Γ, starting from the crystal as relaxed in revTPSS", "program": "VASP 6.6.1", "run_in": "revTPSS", "as_run": ["VASP calculated the vibrations at Γ from displacements in revTPSS, for the relaxed crystal."], "in_general": "The harmonic frequencies at the zone centre of the primitive cell are calculated in the ground state's own method and magnetic order, for a metal or an insulator. They leave out the longitudinal shift, anharmonicity and the rest of the zone, so they can't show that a crystal is stable. Against 15 or more crystals' measurements, r²SCAN's and HSE06's highest frequency was typically 2 or 3% off, more if soft. Our DFT code gives the force constants, or VASP the forces on displaced atoms, from which our own scripts take them. The scripts impose the crystal's symmetry and the acoustic sum rule, and find the modes."}, "notes": ["VASP calculated the vibrations at Γ from displacements in revTPSS, for the relaxed crystal."], "values": {"lowest_optical_vibration_at_Γ_in_cm⁻¹": 69, "highest_vibration_at_Γ_without_the_longitudinal_shift_in_cm⁻¹": 649}, "structure": {"cell": {"a": 3.115, "c": 14.044}, "sites": [["Ti", "4f", "1/3", "2/3", 0.5794], ["In", "2c", "1/3", "2/3", 0.25], ["C", "2a", 0, 0, 0]], "relaxed_in": "revTPSS", "starting_structure": "a calculated one from the Materials Project"}, "notes_on_the_results": {"notes": ["Optical vibrations at Γ in cm⁻¹, each with the element that has the largest share of its kinetic energy: 69 (×2, 100% In), 89 (×2, 89% Ti), 103 (×2, 48% In), 130 (97% In), 148 (89% Ti), 202 (48% In), 268 (×2, 100% Ti), 271 (×2, 100% Ti), 369 (100% Ti), 380 (97% Ti), 592 (89% C), 601 (89% C), 648 (×2, 89% C), 649 (×2, 89% C).", "Each element's frequency in cm⁻¹, if one of its atoms moved in every primitive cell, all in step, with the other atoms held, as a root mean square over sites and directions: Ti 272, In 100 and C 597. That leaves out the forces between an atom and its own copies, the nearest 3.1 Å away, so an atom that moved alone could be far faster. The root mean square of all the frequencies at Γ, with the three acoustic ones as zero, is 359 cm⁻¹."]}, "run_times": {"this_calculation": ["VASP, revTPSS forces in one displaced cell for Γ phonons, 5 runs (8 atoms, 1,024 k-points): 3.8 to 13 min each on 16 vCPUs, summing to 55 min."]}}